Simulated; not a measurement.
{"formula": "Mg4SiTe6", "space_group": "Cc", "property": "relaxed structure and formation energy", "method": {"name": "r²SCAN+rVV10", "program": "dft"}, "notes": ["A learned potential took the relaxation's first steps, and DFT finished it. No distortion of lower symmetry was looked for, except any that an order of spins or orbitals brings, so the crystal may be unstable against one.", "The values with spin–orbit coupling rest on a further run, with no atom moved. All the others leave it out.", "The hull is built from a list of measured and predicted phases of these elements, in the same method. Most of those were relaxed by a learned potential and then loosely by DFT, which in a few left the potential's cell as it was.", "A label such as Mg1 counts that element's sites, in the structure's order.", "The formation energy is relative to hcp Mg, diamond Si and trigonal Te.", "Our list of phases has no other structure of this formula, so none was compared.", "Without spin–orbit coupling, a narrow gap in r²SCAN+rVV10 of a compound of Sb, Te, Hg or Tl can be too wide as well as too narrow."], "values": {"formation_energy_eV_per_atom": -0.749, "energy_above_hull_meV_per_atom": 26, "cohesive_energy_eV_per_atom": 3.21, "band_gap_eV": 1.04, "gap_is_direct": true, "least_direct_gap_eV": 1.04, "density_g_per_cm3": 4.24, "volume_Å3_per_atom": 31.69, "magnetic_order": "none", "formation_energy_with_spin_orbit_eV_per_atom": -0.74, "band_gap_with_spin_orbit_eV": 0.97, "least_direct_gap_with_spin_orbit_eV": 0.97, "dimensions_of_bonding": 3, "is_polar": true, "nearest_neighbours_Å": {"Si–Te": 2.47, "Mg–Te": 2.81}, "neighbours": {"Mg1 and Mg3": "4 Te at 2.81 to 2.85 Å [MgTe₄, with angles of 91 to 121°]", "Mg2 and Mg4": "5 Te (4 at 2.81 to 2.95 and 1 at 3.50 to 3.67 Å) [more Te from 4.31 Å]", "Si": "4 Te at 2.47 to 2.50 Å [SiTe₄ tetrahedron, angles 104 to 117°]", "Te1 and Te3": "1 Si at 2.49 to 2.50 Å and 3 Mg (2 at 2.83 to 2.89 and 1 at 3.50 to 3.67 Å)", "Te2 and Te5": "1 Si at 2.47 to 2.48 Å and 2 Mg at 2.84 to 2.95 Å", "Te4 and Te6": "4 Mg at 2.81 to 2.84 Å"}, "shortest_distances_of_other_pairs_Å": {"Mg–Si": 3.85}, "lowest_mixture_of_other_formulas": [{"formula": "MgTe", "space_group": "P6_3mc", "share_of_atoms": 0.636, "formation_energy_eV_per_atom": -1.029, "structure_is_from": "the Materials Project"}, {"formula": "Si2Te3", "space_group": "P1", "share_of_atoms": 0.227, "formation_energy_eV_per_atom": -0.097, "structure_is_from": "our own calculations"}, {"formula": "MgTe2", "space_group": "Pa-3", "share_of_atoms": 0.136, "formation_energy_eV_per_atom": -0.716, "structure_is_from": "the Materials Project"}], "energy_above_that_mixture_meV_per_atom": 26}, "structure": {"cell": {"a": 13.75, "b": 7.857, "c": 13.741, "beta": 110.07}, "sites": [["Mg", "4a", 0, 0.0791, 0], ["Mg", "4a", 0.1338, 0.3113, 0.3464], ["Mg", "4a", 0.3215, 0.3928, 0.694], ["Mg", "4a", 0.3467, 0.11, 0.009], ["Si", "4a", 0.0699, 0.2255, 0.7559], ["Te", "4a", 0.1153, 0.48, 0.6715], ["Te", "4a", 0.1414, 0.0342, 0.2049], ["Te", "4a", 0.1472, 0.276, 0.9461], ["Te", "4a", 0.3233, 0.2454, 0.5078], ["Te", "4a", 0.3785, 0.2577, 0.2059], ["Te", "4a", 0.4504, 0.2703, 0.8877]], "relaxed_in": "r²SCAN+rVV10", "before_relaxation": {"source": "a calculated one from the Alexandria database", "space_group": "Cc", "cell": {"a": 13.888, "b": 7.958, "c": 13.895, "beta": 110.08}, "sites": [["Mg", "4a", 0, 0.0799, 0], ["Mg", "4a", 0.1343, 0.3077, 0.3467], ["Mg", "4a", 0.3219, 0.3939, 0.6937], ["Mg", "4a", 0.3478, 0.1097, 0.0092], ["Si", "4a", 0.0707, 0.2248, 0.7564], ["Te", "4a", 0.1161, 0.4806, 0.6734], ["Te", "4a", 0.1416, 0.0346, 0.2046], ["Te", "4a", 0.1479, 0.2744, 0.9465], ["Te", "4a", 0.3237, 0.2448, 0.5083], ["Te", "4a", 0.3791, 0.2584, 0.2049], ["Te", "4a", 0.4507, 0.2732, 0.8878]]}}, "notes_on_the_results": {"notes": ["Through their 4 Te, Mg1 and Mg3 each share corners with 9 Mg (Mg–Te–Mg 96 to 141°) and 2 Si. Through their 5 Te, Mg2 and Mg4 each share an edge with 1 Si, and corners with 11 Mg (Mg–Te–Mg 98 to 141°) and 1 Si. Through its 4 Te, Si shares edges with 2 Mg, and corners with 6 Mg.", "No moments survive from a start with parallel spins.", "The band gap is direct, at Γ."], "on_the_method": {"known_error": "On compounds with a large volume per atom in our tests, it missed measured formation enthalpies by 0.06 eV per atom and volumes by 1.7% on average. Its competing phases and elements may have used any of our builds. Put on one zero, their energies agreed within 0.13 meV per atom in nine of ten, but about one magnetic run in fifty ended in another state."}}, "run_times": {"relaxation_and_ground_state": ["The learned potential PET-MAD, first guess at the structure, which DFT may not use (22 atoms): 18 s on 4 vCPUs (AMD EPYC).", "r²SCAN+rVV10 single point, 2 runs (22 atoms): 15 s (15 k-points, spin-polarised) and 23 s (64 k-points) on 16 vCPUs (AMD EPYC).", "r²SCAN+rVV10 single point (22 atoms, 15 k-points): 29 s on 4 vCPUs (AMD EPYC).", "r²SCAN+rVV10 relaxation (22 atoms, 15 k-points, 7 steps): 21 s on 16 vCPUs (AMD EPYC).", "r²SCAN+rVV10 single point with band energies, 2 runs (22 atoms, 15 k-points): 11 s (bands at 5 k-points) and 35 s (bands at 61 k-points) on 16 vCPUs (AMD EPYC).", "r²SCAN+rVV10+SOC single point with band energies (22 atoms, 15 k-points, bands at 9 k-points): 38 s on 16 vCPUs (AMD EPYC).", "Together these used 41 vCPU-minutes."]}}